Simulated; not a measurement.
{"formula": "Sc3Pd2Zn4", "space_group": "C2/m", "property": "Bader charges", "method": {"name": "r²SCAN, with Bader's analysis of the density", "program": "our DFT code", "known_error": "In our tests on over 100 crystals, our DFT code's and VASP's mean charges of an element differed by 0.01 e in the median, and by about 0.3 e at most, in perchlorates, where our DFT code's match a calculation with all the electrons."}, "notes": ["Sites are numbered by element in the order of the structure's list, and are given only where an element's atoms differ by 0.05 e or more.", "A Bader charge is not an oxidation state: in a salt it's usually smaller, and in an alloy it also counts how the atoms share the space.", "Our own script averages the atoms' charges, and gives any maximum of the density on a bond between two like atoms of a non-metal or metalloid to those atoms.", "Electrons between the atoms, as in an electride, count as an atom's unless the density has a maximum there."], "values": {"mean_charges_e": {"Sc": 1.53, "Pd": -1.07, "Zn": -0.61}, "charges_of_unlike_sites_e": {"Sc1": 1.43, "Sc2": 1.58, "Zn1": -0.36, "Zn2": -0.86}, "mean_basin_volumes_Å3": {"Sc": 11.7, "Pd": 21.1, "Zn": 19.0}}, "structure": {"cell": {"a": 8.227, "b": 4.634, "c": 8.124, "beta": 97.99}, "sites": [["Sc", "2a", 0, 0, 0], ["Sc", "4i", 0.3736, 0, 0.2809], ["Pd", "4i", 0.282, 0, 0.6129], ["Zn", "4i", 0.0557, 0, 0.3623], ["Zn", "4i", 0.3193, 0, 0.9279]], "relaxed_in": "r²SCAN", "starting_structure": "a calculated one from the Alexandria database"}, "ground_state": {"method": "r²SCAN", "program": "our DFT code", "energy_above_hull_meV_per_atom": 85, "magnetic_order": "none"}, "run_times": {"this_property": ["Our DFT code, r²SCAN single point with Bader charges (9 atoms, 605 k-points): 16 s on 16 vCPUs (AMD EPYC)."]}}